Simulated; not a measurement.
{"formula": "Ag13In5", "space_group": "Pm", "property": "relaxed structure and formation energy", "method": {"name": "r²SCAN", "program": "dft", "known_error": "On alloys and other crystals with few anions or none in our tests, it missed measured formation enthalpies by 0.05 eV per atom and volumes by 1.5% on average. Its competing phases and elements may have used any of our builds. Put on one zero, their energies agreed within 0.13 meV per atom in nine of ten, but about one magnetic run in fifty ended in another state."}, "notes": ["A learned potential took the relaxation's first steps, and DFT finished it. No distortion of lower symmetry was looked for, except any that an order of spins or orbitals brings, so the crystal may be unstable against one.", "The hull is built from a list of measured and predicted phases of these elements, in the same method. Most of those were relaxed by a learned potential and then loosely by DFT, which in a few left the potential's cell as it was.", "In our tests the cohesive energies of 22 transition metals missed by 0.4 eV per atom on average, and a compound carries its elements' errors in proportion.", "The states at the Fermi level are averaged over about 0.1 eV.", "A label such as Ag1 counts that element's sites, in the structure's order.", "The formation energy is relative to fcc Ag and tetragonal In."], "structure": {"cell": {"a": 8.076, "b": 2.977, "c": 14.042, "beta": 90.07}, "sites": [["Ag", "1a", 0, 0, 0], ["Ag", "1a", 0.001, 0, 0.6905], ["Ag", "1a", 0.0433, 0, 0.3499], ["Ag", "1a", 0.5021, 0, 0.1935], ["Ag", "1a", 0.5097, 0, 0.4992], ["Ag", "1a", 0.5412, 0, 0.8452], ["Ag", "1a", 0.8511, 0, 0.5131], ["Ag", "1b", 0.1623, 0.5, 0.5266], ["Ag", "1b", 0.1695, 0.5, 0.1668], ["Ag", "1b", 0.2108, 0.5, 0.8451], ["Ag", "1b", 0.6696, 0.5, 0.0273], ["Ag", "1b", 0.6728, 0.5, 0.6611], ["Ag", "1b", 0.7153, 0.5, 0.3508], ["In", "1a", 0.3486, 0, 0.0128], ["In", "1a", 0.3498, 0, 0.6766], ["In", "1a", 0.85, 0, 0.1828], ["In", "1b", 0.3515, 0.5, 0.3487], ["In", "1b", 0.8485, 0.5, 0.8439]], "relaxed_in": "r²SCAN", "before_relaxation": {"source": "a guess, made by putting other elements into another crystal's structure, and relaxing or resizing it with learned potentials", "space_group": "P1", "cell": {"a": 2.974, "b": 8.106, "c": 14.052, "alpha": 90.02, "beta": 90.01, "gamma": 90.01}, "sites": [["Ag", "1a", 0, 0, 0], ["Ag", "1a", 0.0003, 0.4595, 0.1555], ["Ag", "1a", 0.0032, 0.5, 0.8059], ["Ag", "1a", 0.0077, 0.0036, 0.3099], ["Ag", "1a", 0.0083, 0.9609, 0.6487], ["Ag", "1a", 0.0133, 0.4924, 0.5016], ["Ag", "1a", 0.4746, 0.3316, 0.9723], ["Ag", "1a", 0.4747, 0.832, 0.8337], ["Ag", "1a", 0.4791, 0.2882, 0.6499], ["Ag", "1a", 0.4793, 0.7906, 0.1553], ["Ag", "1a", 0.4804, 0.8416, 0.4729], ["Ag", "1a", 0.4842, 0.3319, 0.3377], ["Ag", "1a", 0.9535, 0.1532, 0.4866], ["In", "1a", 0.508, 0.1525, 0.1553], ["In", "1a", 0.5145, 0.6532, 0.6515], ["In", "1a", 0.9549, 0.6517, 0.9876], ["In", "1a", 0.9585, 0.1514, 0.8173], ["In", "1a", 0.9691, 0.6539, 0.3239]]}}, "values": {"formation_energy_eV_per_atom": -0.017, "energy_above_hull_meV_per_atom": 39, "cohesive_energy_eV_per_atom": 2.76, "band_gap_eV": 0.0, "states_at_fermi_level_per_eV_per_atom": 0.24, "unenhanced_sommerfeld_coefficient_mJ_per_K2_per_mol_of_atoms": 0.56, "density_g_per_cm3": 9.72, "volume_Å3_per_atom": 18.75, "magnetic_order": "none", "dimensions_of_bonding": 3, "is_polar": true, "nearest_neighbours_Å": {"Ag–Ag": 2.76, "Ag–In": 2.81}, "neighbours": {"Ag1, Ag4 and Ag6": "4 In at 2.81 to 2.92 Å and 8 Ag at 2.98 to 3.17 Å [anticuboctahedron]", "Ag2, Ag3 and Ag5": "9 Ag at 2.76 to 3.20 Å and 3 In at 2.81 to 2.90 Å [anticuboctahedron]", "Ag7": "11 Ag at 2.76 to 2.98 Å", "Ag8, Ag12 and Ag13": "10 Ag at 2.93 to 3.20 Å and 3 In at 2.93 to 3.01 Å", "Ag9, Ag10 and Ag11": "5 In at 2.93 to 3.02 Å and 8 Ag at 2.98 to 3.14 Å", "In1, In2 and In3": "9 Ag at 2.81 to 3.02 Å and 2 In at 2.98 Å", "In4 and In5": "9 Ag at 2.88 to 2.95 Å and 2 In at 2.98 Å"}, "lowest_mixture_of_other_formulas": [{"formula": "Ag3In", "space_group": "Pmmn", "share_of_atoms": 0.933, "formation_energy_eV_per_atom": -0.054, "structure_is_by_analogy": true}, {"formula": "AgIn2", "space_group": "Fm-3m", "share_of_atoms": 0.067, "formation_energy_eV_per_atom": -0.066, "structure_is_by_analogy": true}], "energy_above_that_mixture_meV_per_atom": 39}, "notes_on_the_results": {"notes": ["The crystal's relaxation began in space group P1 with 18 atoms in the primitive cell, and ended within 0.03 Å of the higher symmetry of space group Pm.", "The AgIn₂ in the mixture lies 19 meV per atom below a measured form, which is in space group I4/mcm (COD 1509415).", "No other structure of this formula was found to lie lower.", "No lower state came from starting with parallel spins."]}, "run_times": {"relaxation_and_ground_state": ["The learned potential PET-MAD, first guess at the structure, which DFT may not use (18 atoms): 13 s on 4 vCPUs (Intel Xeon).", "r²SCAN single point, 4 runs (18 atoms): from 22 s (28 k-points, spin-polarised) to 61 s (96 k-points, spin-polarised, light settings) on 16 vCPUs (Intel Xeon), summing to 2.4 min.", "r²SCAN relaxation, 3 runs (18 atoms): from 66 s (108 k-points, 6 steps) to 2.0 min (252 k-points, 4 steps) on 16 vCPUs (Intel Xeon), summing to 4.4 min.", "r²SCAN single point with band energies (18 atoms, 144 k-points, bands at 355 k-points): 2.4 min on 16 vCPUs (Intel Xeon).", "Together these used 2.5 vCPU-hours."]}}